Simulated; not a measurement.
{"series": "Exchange of hydroxide, oxide or water for HF, to give M(IV) with 1 × fluoride, at a net charge of 0", "what_changes": "the element M", "about": "These values are gathered from the members' own records, and the series may have further members that aren't given here. A pair of members is compared in the methods that have both. The methods disagree on it if two put it in opposite orders, each by more than any stated margin, and it's otherwise too close to tell if one is within that margin. Signs are counted likewise. A percentage is null where the mean size is within the margin. Agreement between methods doesn't show that they're right.", "quantities": [{"quantity": "log₁₀ K of exchange, with 12 outer waters", "methods_and_checks": ["Single points in def2-TZVPD and SMD water, with any CCSD(T) in a local approximation (DLPNO) and near its basis limit, on B3LYP-D4's structures and vibrations of the lowest forms that a learned potential proposed, at 25 °C. Any CCSD(T) has ωB97M-V's outer waters. All methods share their arrangements, which scatter by about 6 kJ/mol a solute, so small differences between members may be chance. We found too few measured constants of this sort to check it. As a rough guide, this is the check of our binding constants. Against 553 binding constants that were measured, or follow from measured constants, ωB97M-V's values with 12 outer waters were 2.5 powers of ten off on average (50% of their mean size), with a mean error of +1.8.", {"for": ["Ti"], "about": "The local approximation can err more for a metal's oxo ions than for other species. On seven such reactions it was within 0.04 eV of canonical CCSD(T) for four, and off by 1.0, 2.2 and 2.3 powers of ten for the rest, the last being for HMnO₄'s pKa with no outer waters, which it puts at −2.0 against the canonical −4.3 (about 50% off)."}], "agreement": {"margin": 0.5, "all methods": {"on_each_pair's_order": {"agree": 25, "disagree": 3, "too_close_to_tell": 8}}, "PBE0-D3(BJ) against ωB97M-V": {"on_each_pair's_order": {"agree": 25, "disagree": 2, "too_close_to_tell": 9}, "mean_difference": -1.27, "mean_absolute_difference_as_percent_of_the_mean_size": 28.3}, "r²SCAN-D4 against ωB97M-V": {"on_each_pair's_order": {"agree": 29, "disagree": 0, "too_close_to_tell": 7}, "mean_difference": -1.19, "mean_absolute_difference_as_percent_of_the_mean_size": 26.6}, "CCSD(T) against ωB97M-V": {"on_each_pair's_order": {"agree": 8, "disagree": 1, "too_close_to_tell": 1}, "mean_difference": -0.58, "mean_absolute_difference_as_percent_of_the_mean_size": 13.8}}}, {"quantity": "log₁₀ K of exchange, with no outer waters", "methods_and_checks": ["Single points in def2-TZVPD and SMD water, with any CCSD(T) in a local approximation (DLPNO) and near its basis limit, on B3LYP-D4's structures and vibrations of the lowest forms that a learned potential proposed, at 25 °C. Each species' form was chosen by ωB97M-V, allowing for outer waters, and so needn't be its lowest without them, or in another method. We found too few measured constants of this sort to check it. As a rough guide, this is the check of our binding constants. Against 553 binding constants that were measured, or follow from measured constants, ωB97M-V's values with no outer waters were 9.3 powers of ten off on average (185% of their mean size), with a mean error of +9.3.", {"for": ["Ti"], "about": "The local approximation can err more for a metal's oxo ions than for other species. On seven such reactions it was within 0.04 eV of canonical CCSD(T) for four, and off by 1.0, 2.2 and 2.3 powers of ten for the rest, the last being for HMnO₄'s pKa with no outer waters, which it puts at −2.0 against the canonical −4.3 (about 50% off)."}], "agreement": {"margin": 0.5, "all methods": {"on_each_pair's_order": {"agree": 32, "disagree": 0, "too_close_to_tell": 4}}, "PBE0-D3(BJ) against ωB97M-V": {"on_each_pair's_order": {"agree": 32, "disagree": 0, "too_close_to_tell": 4}, "mean_difference": -0.289, "mean_absolute_difference_as_percent_of_the_mean_size": 3.4}, "r²SCAN-D4 against ωB97M-V": {"on_each_pair's_order": {"agree": 32, "disagree": 0, "too_close_to_tell": 4}, "mean_difference": 0.456, "mean_absolute_difference_as_percent_of_the_mean_size": 5.4}, "LC-ωPBE-D3(BJ) against ωB97M-V": {"on_each_pair's_order": {"agree": 32, "disagree": 0, "too_close_to_tell": 4}, "mean_difference": 0.222, "mean_absolute_difference_as_percent_of_the_mean_size": 5.5}, "CCSD(T) against ωB97M-V": {"on_each_pair's_order": {"agree": 19, "disagree": 0, "too_close_to_tell": 2}, "mean_difference": -0.829, "mean_absolute_difference_as_percent_of_the_mean_size": 10.4}}}, {"quantity": "the product's shortest bond from the centre to that ligand, in Å", "methods_and_checks": ["B3LYP-D4 in C-PCM water, with no outer waters. Each species' form was chosen by ωB97M-V, allowing for outer waters, and so needn't be its lowest without them, or in another method."]}]}